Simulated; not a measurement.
{"formula": "Zr6Pt7Al16", "space_group": "Fm-3m", "property": "Bader charges", "method": {"name": "r²SCAN, with Bader's analysis of the density", "program": "our DFT code", "known_error": "In our tests on over 100 crystals, our DFT code's and VASP's mean charges of an element differed by 0.01 e in the median, and by about 0.3 e at most, in perchlorates, where our DFT code's match a calculation with all the electrons."}, "notes": ["Sites are numbered by element in the order of the structure's list, and are given only where an element's atoms differ by 0.05 e or more.", "A Bader charge is not an oxidation state: in a salt it's usually smaller, and in an alloy it also counts how the atoms share the space.", "Our own script averages the atoms' charges, and gives any maximum of the density on a bond between two like atoms of a non-metal or metalloid to those atoms.", "Electrons between the atoms, as in an electride, count as an atom's unless the density has a maximum there.", "The values leave out spin–orbit coupling."], "values": {"mean_charges_e": {"Zr": 1.19, "Pt": -4.54, "Al": 1.54}, "charges_of_unlike_sites_e": {"Pt1": -4.41, "Pt2": -4.57, "Al1": 1.76, "Al2": 1.32}, "mean_basin_volumes_Å3": {"Zr": 16.3, "Pt": 34.9, "Al": 8.1}}, "structure": {"cell": {"a": 12.353}, "sites": [["Zr", "24e", 0.3137, 0, 0], ["Pt", "4a", 0, 0, 0], ["Pt", "24d", 0, 0.25, 0.25], ["Al", "32f", 0.1202, 0.1202, 0.1202], ["Al", "32f", 0.3341, 0.3341, 0.3341]], "relaxed_in": "r²SCAN", "starting_structure": "a calculated one from the Materials Project"}, "ground_state": {"method": "r²SCAN", "program": "our DFT code", "energy_above_hull_meV_per_atom": 0, "magnetic_order": "none"}, "run_times": {"this_property": ["Our DFT code, r²SCAN single point with Bader charges (29 atoms, 6×6×6 k-mesh): 24 s on 16 vCPUs (AMD EPYC)."]}}